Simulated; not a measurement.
{"formula": "BaFeSi3", "space_group": "I4mm", "property": "plasma frequency and Fermi velocity", "method": {"name": "r²SCAN", "program": "The DFT code and BoltzTraP2 26.3.1", "known_error": "In our tests on 28 metals, its plasma frequencies missed the measured ones by 13% in the median and were mostly too high, most of all in the magnets Fe and FeSn, at 1.7 and 2.6 times the measured."}, "notes": ["BoltzTraP2 interpolated the bands from 525 irreducible k-points. The sums over the Fermi surface are at 300 K, without spin–orbit coupling. The plasma frequency is Drude's, unscreened. All electrons are taken to have one mean free path λ, which isn't calculated. Correlations that make electrons heavier are left out.", "These are the figures of the magnetic order that is given, and can change much with that order.", "The remaining notes are on the crystal's structure and ground state.", "r²SCAN puts the magnetic metals Cr, Fe and Co too low in energy beside many of their compounds, so one that has been made can seem unstable, most of all where that element is among its competing phases.", "r²SCAN can give a metal moments that are too large, or that the real one lacks, and can choose the wrong order."], "structure": {"cell": {"a": 4.335, "c": 10.21}, "sites": [["Ba", "2a", 0, 0, 0], ["Fe", "2a", 0, 0, 0.3525], ["Si", "2a", 0, 0, 0.6084], ["Si", "4b", 0, 0.5, 0.2492]], "relaxed_in": "r²SCAN", "starting_structure": "a guess, made by putting other elements into a known structure and scaling its cell"}, "values": {"plasma_frequency_eV": 4.04, "rms_fermi_velocity_1e5_m_per_s": 4.77, "resistivity_times_mean_free_path_1e-16_ohm_m2": 16.7, "lowest_plasma_frequency_eV": 2.91, "highest_plasma_frequency_eV": 4.5, "resistivity_times_mean_free_path_along_best_axis_1e-16_ohm_m2": 13.9, "resistivity_times_mean_free_path_along_worst_axis_1e-16_ohm_m2": 27.8, "spin_polarisation_of_current_percent": 29}, "ground_state": {"method": "r²SCAN", "program": "dft", "energy_above_hull_meV_per_atom": 291, "magnetic_order": "ferromagnetic"}, "notes_on_the_results": {"notes": ["The plasma frequency is 4.50 eV in the ab plane and 2.91 along c, with a root mean square of 4.04.", "The resistivity times λ is 13.9 × 10⁻¹⁶ Ω m² in the ab plane and 27.8 along c, with a harmonic mean of 16.7.", "The mean plasma frequency is 3.24 eV for the majority spin and 2.41 eV for the minority spin, which add in squares. In these sums the two spins have 0.17 and 0.35 states per eV and atom, with root-mean-square velocities of 6.68 and 3.48 × 10⁵ m/s. With one relaxation time, the current's spin polarisation is 29%, in favour of the majority spin."]}, "run_times": {"this_property": ["r²SCAN single point with band energies (5 atoms, 972 k-points, bands at 89 k-points, spin-polarised): 36 s on 4 vCPUs (AMD EPYC).", "r²SCAN single point with band energies, 4 runs (5 atoms, 972 k-points, spin-polarised): from 16 s (bands at 180 k-points) to 22 s (bands at 320 k-points) on 16 vCPUs (AMD EPYC), summing to 77 s.", "BoltzTraP2, band interpolation and Boltzmann transport, 3 runs (5 atoms, 7 bands): from 12 s (89 irreducible k-points) to 15 s (525 irreducible k-points) on 4 vCPUs (AMD EPYC), summing to 41 s.", "Together these used 26 vCPU-minutes."]}}